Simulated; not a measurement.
{"formula": "V2AlC", "space_group": "P6_3/mmc", "property": "the optical frequencies, with the atoms that move in each", "method": {"name": "lattice dynamics at Γ, starting from the crystal as relaxed in revTPSS", "program": "VASP 6.6.1", "run_in": "revTPSS", "as_run": ["VASP calculated the vibrations at Γ from displacements in revTPSS, for the relaxed crystal."], "in_general": "The harmonic frequencies at the zone centre of the primitive cell are calculated in the ground state's own method and magnetic order, for a metal or an insulator. They leave out the longitudinal shift, anharmonicity and the rest of the zone, so they can't show that a crystal is stable. Against 15 or more crystals' measurements, r²SCAN's and HSE06's highest frequency was typically 2 or 3% off, more if soft. Our DFT code gives the force constants, or VASP the forces on displaced atoms, from which our own scripts take them. The scripts impose the crystal's symmetry and the acoustic sum rule, and find the modes."}, "notes": ["VASP calculated the vibrations at Γ from displacements in revTPSS, for the relaxed crystal."], "structure": {"cell": {"a": 2.882, "c": 13.078}, "sites": [["V", "4f", "1/3", "2/3", 0.5857], ["Al", "2c", "1/3", "2/3", 0.25], ["C", "2a", 0, 0, 0]], "relaxed_in": "revTPSS", "starting_structure": "a calculated one from the Materials Project"}, "values": {"lowest_optical_vibration_at_Γ_in_cm⁻¹": 112, "highest_vibration_at_Γ_without_the_longitudinal_shift_in_cm⁻¹": 720}, "notes_on_the_results": {"notes": ["Optical vibrations at Γ in cm⁻¹, each with the element that has the largest share of its kinetic energy: 112 (×2, 90% V), 164 (×2, 89% Al), 167 (90% V), 199 (×2, 81% Al), 265 (64% Al), 268 (×2, 100% V), 269 (×2, 89% V), 359 (81% Al), 366 (100% V), 400 (64% V), 685 (90% C), 687 (90% C), 719 (×2, 90% C), 720 (×2, 90% C).", "Each element's frequency in cm⁻¹, if one of its atoms moved in every primitive cell, all in step, with the other atoms held, as a root mean square over sites and directions: V 279, Al 236 and C 672. That leaves out the forces between an atom and its own copies, the nearest 2.9 Å away, so an atom that moved alone could be far faster. The root mean square of all the frequencies at Γ, with the three acoustic ones as zero, is 407 cm⁻¹."]}, "run_times": {"this_calculation": ["VASP, revTPSS forces in one displaced cell for Γ phonons, 8 runs (8 atoms, 1,156 k-points): 4.0 to 15 min each on 16 vCPUs (AMD EPYC), summing to 73 min."]}}